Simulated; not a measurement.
{"step": "cyclo[CH2CH2CHCHCH2CHCHCH]* + O* → cyclo[CCH2CH2CHCHCH2CHCH]* + OH*", "face": "Rh(211)", "about": "Part of a network of reactions for the thermal atomic layer deposition of Rh on itself. The slab was cut from the crystal at rev-vdW-DF2's lattice (a = 3.811 Å), and is 8.4 Å thick, with its lowest 50% of atoms held. It has (111) terraces three atoms wide, between (100) steps. In rev-vdW-DF2's tests of this slab with Cl, CO and an adatom, a finer k-mesh than the energies' moved an energy of adsorption by up to 0.02 eV (1.3%), a wider cell (where the site was the same) by 0.006 eV (0.4%), and more held layers by 0.03 eV (1.7%), where the percentages are of those energies' mean size. The clean slab has no moment in rev-vdW-DF2, but r²SCAN+rVV10 has a magnetic state that is 2 meV an atom lower, which isn't used.", "method": "Plane-wave PAW DFT in our DFT code. rev-vdW-DF2 made the structures and vibrations, from starts that learned potentials proposed, and r²SCAN+rVV10, optB88-vdW and RPBE are single points on those structures. optB88-vdW is close kin to rev-vdW-DF2, so their agreement shows little, and RPBE has no dispersion, so it binds large fragments too weakly. A star marks what is adsorbed. Each fragment is alone in its cell on a clean face, where a film that grows is crowded and rough. Energies are electronic, with no zero-point energy unless they say so. The slab is Rh72, with its lowest 36 atoms held, in a cell of 1.07 nm² by 25 Å, with a dipole correction. Its k-mesh is 2×2 shifted for structures and 3×3 for energies, which are extrapolated from a Gaussian smearing of 0.2 eV. Each energy had a search for lower electronic states. rev-vdW-DF2's also tested for a magnet, and the other methods have spin only where it found one. Wavenumbers are with the slab held still, so by the reduced mass the stretch of a bond to one of its atoms is too low, by up to about half where that atom is much the lighter. Reactants and products are each at their lowest found, and apart, from runs that aren't among those timed here. Atoms count as bonded within 1.22 times the sum of their covalent radii plus 0.1 Å, and hollows of different stacking aren't told apart.", "search": "The learned potential PET-MAD began 18 scans and 40 guesses with the bonds half made, and refined the lowest, which it also tried at 24 other places. Another learned potential climbed from 32 copies of the lowest tops. DFT tried 2 of the lowest paths, and a lower one may exist. Moves between sites and conformers are taken to be faster than the step. One calculator jumped between all these structures, which is the likely cause of any warning on its trajectory's energy.", "known_errors": ["Against 15 barriers of small molecules on Ru, Rh, Ir and NiAl, derived from measurements (three are those of functionals that match molecular beams, one of them RPBE), the mean absolute error was 0.41 eV (46% of the mean size) in rev-vdW-DF2, 0.50 (55%) in r²SCAN+rVV10, 0.35 (39%) in optB88-vdW and 0.16 (18%) in RPBE. On average rev-vdW-DF2 put the 7 from the gas 0.56 eV (77%) too low, the 5 splittings on the surface 0.29 eV (31%) too low and the 3 recombinations 0.28 eV (22%) too high. In rev-vdW-DF2, 29 differences between them of over 0.2 eV (0.87 on average) were 58% off, and 86% had the right sign. So rev-vdW-DF2 missed our pass mark (0.2 eV and 25%, with differences under 50% off and 85% right in sign). RPBE met it. Trends between faces are barely tested. No measured case had a halogen, a precursor or a large ligand, or was on Mo or a silicide.", "A random 162 steps were searched again on PET-MAD alone, about three times as hard and from another seed. In rev-vdW-DF2 its top was over 0.1 eV lower (about 14% of a typical barrier) in 24, and that much higher in 11. Only 10 of the lower ones were converged saddles that lead to the products, and those were at most 0.5 eV lower.", "As a test of the program alone, VASP made r²SCAN+rVV10 single points on the same structures for 1099 steps of smaller fragments without spin. Its barriers differed from our DFT code's by a mean 0.004 eV (0.6% of their mean size), and by at most 0.03."], "outcome": "The top is a saddle that was converged on DFT's forces, with a negative curvature along its mode. DFT relaxations from its two sides gave the structures before and after it. Those could stop at 0.05 eV/Å, so either may be a shelf and no true minimum.", "top_above_the_reactants_eV": {"rev-vdW-DF2": 1.17, "r²SCAN+rVV10": 1.18, "optB88-vdW": 1.27, "RPBE": 1.39, "range": "0.22 eV, 18% of their mean size (0.10 eV without RPBE)"}, "reaction_energy_eV": {"rev-vdW-DF2": -0.4, "r²SCAN+rVV10": -0.45, "optB88-vdW": -0.28, "RPBE": -0.33, "range": "0.17 eV, 47% of their mean size (0.17 eV without RPBE)", "signs": "agree"}, "rates": {"about": "By transition-state theory, at kT/h over the highest in free energy of the top and the two sides, with no tunnelling, diffusion or count of equivalent paths. Where two fragments meet, a constant is per site, and is to be multiplied by both coverages. The adsorbate's atoms vibrate harmonically on a rigid slab, with imaginary modes and those under 50 cm⁻¹ raised to that, which understates the entropy of what is loosely bound.", "°C": [200, 300, 400], "forward": {"rev-vdW-DF2_zero_point_change_to_the_top_eV": -0.21, "rev-vdW-DF2_prefactor_over_the_top_at_300_°C_per_s": "3.6e+12", "log10_rate_constant_per_s": {"rev-vdW-DF2": [2.3, 4.1, 5.4], "r²SCAN+rVV10": [2.2, 4.1, 5.4], "optB88-vdW": [1.3, 3.3, 4.7], "RPBE": [-0.1, 2.2, 3.8], "range": [2.4, 1.9, 1.6], "range_without_RPBE": [1.0, 0.8, 0.7]}}, "backward": {"rev-vdW-DF2_zero_point_change_to_the_top_eV": -0.17, "rev-vdW-DF2_prefactor_over_the_top_at_300_°C_per_s": "4.1e+12", "log10_rate_constant_per_s": {"rev-vdW-DF2": [-2.3, 0.3, 2.2], "r²SCAN+rVV10": [-3.0, -0.3, 1.7], "optB88-vdW": [-2.0, 0.5, 2.4], "RPBE": [-3.9, -1.0, 1.0], "range": [1.9, 1.5, 1.4], "range_without_RPBE": [1.0, 0.8, 0.7]}}}, "in_rev-vdW-DF2": {"apart": {"cyclo[CH2CH2CHCHCH2CHCHCH]*": "C to 2 Rh; C to 1 Rh (×4)", "O*": "O to 2 Rh", "cyclo[CCH2CH2CHCHCH2CHCH]*": "C to 2 Rh; C to 1 Rh (×4)", "OH*": "O to 2 Rh"}, "along_the_path": {"before": {"eV_against_the_top_on_the_structures_mesh": -1.09, "parting_C18–H19_Å": 1.1, "forming_H19–O20_Å": 2.45, "bonded": "C to 2 Rh; C to 1 Rh (×4); O to 2 Rh"}, "top": {"eV_against_the_top_on_the_structures_mesh": 0.0, "parting_C18–H19_Å": 1.53, "forming_H19–O20_Å": 1.15, "bonded": "C to 1 Rh (×5); O to 2 Rh"}, "after": {"eV_against_the_top_on_the_structures_mesh": -1.54, "parting_C18–H19_Å": 3.69, "forming_H19–O20_Å": 0.98, "bonded": "C to 1 Rh (×4); C to 2 Rh; O to 2 Rh"}}, "at_the_top": {"bonds_to_the_slab_Å": {"C1–Rh(s)": [2.32], "C3–Rh(s)": [2.13], "C8–Rh(s)": [2.13], "C10–Rh(s)": [2.15], "C18–Rh(s)": [2.03], "O20–Rh(s)": [2.0, 2.02]}, "own_bonds_Å": {"C1–C3": 1.46, "C3–C5": 1.53, "C5–C8": 1.53, "C8–C10": 1.43, "C10–C12": 1.51, "C12–C15": 1.53, "C1–C18": 1.43, "C15–C18": 1.52, "H19–O20": 1.15}, "bader_charge_e": -0.79, "bader_charges_e": {"C1": -0.11, "C3": -0.09, "C5": 0.06, "C8": -0.08, "C10": -0.11, "C12": 0.04, "C15": 0.06, "C18": -0.24, "O20": -0.9}, "work_function_eV": {"clean": 5.15, "with_it": 4.3}, "d_band_centre_of_the_bonded_atoms_when_clean_eV": -1.65, "largest_move_of_a_slab_atom_Å": 0.17, "wavenumbers_cm-1": "1135i 79 101 119 189 196 236 242 281 328 334 368 371 406 456 489 539 617 655 681 710 769 792 803 833 839 912 923 963 974 991 1042 1060 1118 1155 1165 1178 1189 1217 1245 1270 1283 1316 1333 1339 1355 1386 1404 1423 1432 2687 2709 2751 2862 2883 2917 2943 2953 2971 3010", "structure_Å": "C1 0.00 0.00 1.44; H2 0.41 -1.03 1.28; C3 0.98 0.93 2.00; H4 1.86 0.41 2.40; C5 0.62 2.16 2.82; H6 1.59 2.59 3.15; H7 0.11 1.84 3.76; C8 -0.16 3.31 2.19; H9 0.33 4.28 2.33; C10 -1.56 3.38 1.98; H11 -1.99 4.41 2.08; C12 -2.62 2.33 2.26; H13 -3.42 2.41 1.48; H14 -3.14 2.63 3.19; C15 -2.23 0.86 2.41; H16 -1.71 0.70 3.37; H17 -3.19 0.32 2.50; C18 -1.41 0.16 1.34; H19 -2.25 -1.10 1.16; O20 -3.00 -1.97 1.22; Rh(s) -0.93 0.71 -0.56; Rh(s) 1.57 1.55 0.06; Rh(s) -0.53 3.26 0.09; Rh(s) -4.67 -1.80 0.08; Rh(s) -2.57 -3.54 0.07"}}, "run_times": ["a search for a fragment's poses with the learned potential PET-MAD (91 atoms): 560 s on 16 vCPUs (AMD EPYC).", "a search for a step's saddles with the learned potential PET-MAD (92 atoms): 1,434 s on 16 vCPUs (AMD EPYC).", "rev-vdW-DF2 search for a saddle and its ends in our DFT code, with the learned potential PET-MAD choosing the steps (92 atoms): 887 s on 16 vCPUs (AMD EPYC).", "rev-vdW-DF2 relaxation of a slab in our DFT code (72 atoms): 34 s on 16 vCPUs (AMD EPYC).", "rev-vdW-DF2 single point on a slab in our DFT code, with a search for lower electronic states, 3 runs (72 to 92 atoms): 25 to 519 s each on 16 vCPUs (AMD EPYC).", "r²SCAN+rVV10 single point on a slab in our DFT code, with a search for lower electronic states, 2 runs (72 to 92 atoms): 122 to 403 s each on 16 vCPUs (AMD EPYC, Intel Xeon).", "optB88-vdW single point on a slab in our DFT code, with a search for lower electronic states, 2 runs (72 to 92 atoms): 38 to 125 s each on 16 vCPUs (AMD EPYC, Intel Xeon).", "RPBE single point on a slab in our DFT code, with a search for lower electronic states, 2 runs (72 to 92 atoms): 29 to 115 s each on 16 vCPUs (AMD EPYC, Intel Xeon).", "searches for saddles and their ends with a learned potential, and not DFT (92 atoms): 22 s on one shared H100.", "rev-vdW-DF2 force constants of an adsorbate by finite differences in our DFT code, 4 runs (92 atoms): 513 to 2,013 s each on 16 vCPUs (AMD EPYC, Intel Xeon)."]}